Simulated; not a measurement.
{"formula": "LiYb(CN2)2", "space_group": "Pbcn", "property": "magnetic ground state among collinear orders", "method": {"name": "r²SCAN", "program": "dft", "known_error": "On compounds of Ce, Yb and the actinides in our tests, it told rightly whether a magnet has a net moment or is an antiferromagnet in 29 of 41, and gave moments to 30 of 43 that have no magnetic order."}, "notes": ["The moments are spins alone, and a site's is that within a sphere whose radius is about 0.4 of its atom's shortest bond.", "The values with spin–orbit coupling rest on a further run, with no atom moved and the spins started along c. All the others leave it out.", "r²SCAN binds trivalent Yb too weakly, by about 0.6 eV for each Yb atom beyond its usual error, and divalent YbCl₂ by 0.4, in our tests against measurement. It also puts Yb's filled 4f levels too high, which narrows the gap of a compound of divalent Yb or closes it.", "Beside the open 4f shell of trivalent Ce, Eu or Yb, the gap in r²SCAN usually opens at the 4f levels, and was 4 to 8 times too narrow in our tests on five oxides."], "caution": "Some of these results are doubtful; see the notes after them.", "structure": {"cell": {"a": 9.807, "b": 6.863, "c": 5.988}, "sites": [["Li", "4c", 0, 0.108, 0.25], ["Yb", "4c", 0, 0.6376, 0.25], ["C", "8d", 0.2478, 0.1142, 0.5792], ["N", "8d", 0.1241, 0.1205, 0.5845], ["N", "8d", 0.1265, 0.3929, 0.0739]], "relaxed_in": "r²SCAN", "starting_structure": "a calculated one from the Materials Project"}, "values": {"magnetic_order": "ferromagnetic", "kind_of_order_is_decided_in_this_method": false, "net_moment_μB_per_formula_unit": 1.0, "magnetisation_T": 0.12, "site_moments_μB": {"Yb": 0.84}, "with_spin_orbit": {"sizes_of_spin_moments_μB": {"Yb": 0.77}, "net_spin_moment_μB_per_formula_unit": 0.91}, "without_it_on_the_same_k_points": {"sizes_of_spin_moments_μB": {"Yb": 0.84}, "net_spin_moment_μB_per_formula_unit": 1.0}, "list_of_orders": [{"order": "spins opposed in all of the Yb–Yb pairs at 3.55 Å, none at 5.79 Å and half at 5.95 Å", "energy_meV_per_magnetic_atom": -4.2}, {"order": "spins opposed in half of the Yb–Yb pairs at 3.55 Å, half at 5.79 Å and half at 5.95 Å", "energy_meV_per_magnetic_atom": -4.0}, {"order": "spins opposed in all of the Yb–Yb pairs at 3.55 Å, all at 5.79 Å and half at 5.95 Å", "energy_meV_per_magnetic_atom": -3.9}, {"order": "spins opposed in all of the Yb–Yb pairs at 3.55 Å, all at 5.79 Å and all at 5.95 Å", "energy_meV_per_magnetic_atom": -3.3}, {"order": "parallel spins", "energy_meV_per_magnetic_atom": 0}]}, "ground_state": {"method": "r²SCAN", "program": "dft", "energy_above_hull_meV_per_atom": 0}, "notes_on_the_results": {"notes": ["By their coarse meshes of k-points, the list's energies can be several meV off.", "Learned potentials relaxed some other structures of this formula and put them higher, and DFT didn't calculate them, so one may still be lower.", "The magnetic order is undecided, since the lowest states are too close to rank with confidence. One of them has opposed spins and no net moment, and the values are for another.", "This is the lowest state found from 15 collinear starts. The list's distances and energies, per Yb, are from rougher runs with fewer k-points, on the structure to which parallel spins first relaxed. With the two compared states relaxed and with the full k-points, the best other state lies 0.2 meV per Yb higher. The gap depends on the order: in r²SCAN and on the same k-points, another state, with opposed spins and no net moment, has a gap that is 0.09 eV wider. The list leaves out further states, from −2.1 up.", "Parallel spins gain 6.8 meV per Yb by a distortion that changes the crystal's symmetry, to which an opposed order led, and the comparison allows for that. Much of that gain may come from another filling of the f orbitals, and not from the atoms' moves.", "A distortion to a lower symmetry shifts atoms by up to 0.07 Å, which is averaged out in the structure that is given."]}}